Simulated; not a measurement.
{"formula": "Cs3RbAu2Sb2", "space_group": "Pm", "property": "orbital make-up of the electronic states", "method": {"name": "r²SCAN+rVV10, with Löwdin's projections of the states", "program": "our DFT code", "known_error": "In our tests on 61 crystals, our DFT code and VASP agreed within 0.05 eV on a centre and 1 point on a share nine times in ten, but another choice of orbitals often changes a share by 10 to 60% of itself, and typically moves a centre by 0.1 eV, or by 0.3 for an early metal's d and 0.7 for a metal's p."}, "notes": ["Our DFT code projects the states on free atoms' orbitals, made orthogonal by Löwdin's method, and our own script averages over energy, so counts and shares are approximate.", "A shell's centre is the mean energy of the middle 80% of its filled states, over all its element's atoms, and its marks are the means around their 10% and 90% points. Its count includes its share of the bonds, so a formally empty shell has one too.", "The shares of the highest filled and the lowest empty state are means over any states that are degenerate with them. Those within 0.3 eV can differ, since a flatter band nearby can outweigh that state.", "The empty d shell of Cs isn't projected on, so the other atoms' shares take in part of that weight.", "These states are calculated without spin–orbit coupling, which would split Au 5d, Cs 5p, Rb 4p and Sb 5p.", "The remaining notes are on the crystal's structure and ground state.", "Without spin–orbit coupling, a narrow gap in r²SCAN+rVV10 of a compound of Sb, Te, Hg or Tl can be too wide as well as too narrow."], "caution": "Some of these results are doubtful; see the notes after them.", "structure": {"cell": {"a": 6.608, "b": 7.033, "c": 7.309, "beta": 110.34}, "sites": [["Cs", "1a", 0, 0, 0], ["Cs", "1a", 0.3536, 0, 0.6812], ["Cs", "1b", 0.0435, 0.5, 0.296], ["Rb", "1b", 0.6979, 0.5, 0.6141], ["Au", "2c", 0.5188, 0.2504, 0.1542], ["Sb", "1a", 0.7533, 0, 0.4118], ["Sb", "1b", 0.3002, 0.5, 0.8862]], "relaxed_in": "r²SCAN+rVV10", "starting_structure": "a calculated one from the Open Quantum Materials Database"}, "values": {"filled_shells": {"Cs 5p": {"electrons_per_atom": 6.0, "centre_eV": -9.83, "lower_mark_eV": -10.3, "upper_mark_eV": -9.3}, "Rb 4p": {"electrons_per_atom": 6.0, "centre_eV": -12.38, "lower_mark_eV": -12.4, "upper_mark_eV": -12.3}, "Au 5d": {"electrons_per_atom": 9.8, "centre_eV": -3.78, "lower_mark_eV": -4.5, "upper_mark_eV": -3.1}, "Sb 5s": {"electrons_per_atom": 1.7, "centre_eV": -8.46, "lower_mark_eV": -9.8, "upper_mark_eV": -4.8}, "Sb 5p": {"electrons_per_atom": 4.4, "centre_eV": -1.42, "lower_mark_eV": -4.3, "upper_mark_eV": -0.3}}, "shares_within_0.3_eV_of_the_valence_band_top_percent": {"Sb 5p": 74, "Au 5d": 10, "the rest": 16}, "shares_within_0.3_eV_of_the_conduction_band_bottom_percent": {"Sb 5p": 8, "Sb 5s": 2, "the rest": 89}, "shares_of_the_highest_filled_state_percent": {"Sb 5p": 76, "Au 5d": 11, "the rest": 14}, "shares_of_the_lowest_empty_state_percent": {"Sb 5p": 8, "Sb 5s": 3, "the rest": 89}}, "ground_state": {"method": "r²SCAN+rVV10", "program": "our DFT code", "energy_above_hull_meV_per_atom": 4, "magnetic_order": "none"}, "notes_on_the_results": {"notes": ["Energies are from the valence-band top, and states are counted down to −12 eV, or −17 for Cs 5p, Rb 4p, Sb 5s and Sb 5p. A shell may have gaps between its marks, so its centre is a mean and needn't be a level. Weight in a distant band can pull a mark far out, and the centre too.", "The highest energy at which Cs 5p holds most of the states is −9.29 eV, with no empty range between that and the next filled states. The highest energy at which Rb 4p holds most of the states is −12.34 eV, and the next band begins 1.90 eV above that.", "The rest of the states lies in shells that aren't named, such as most elements' outer s, or in no orbital, as between the atoms. At the conduction-band bottom it is so large that the named shells are a poor description. Most metals' empty p shells aren't projected on, so their neighbours' counts and shares take in part of that weight.", "The remaining notes are on the crystal's structure and ground state.", "The crystal's relaxation moved far from the starting structure."]}, "run_times": {"this_property": ["Our DFT code, r²SCAN+rVV10 single point with density of states (8 atoms, 4×4×4 k-mesh, 576-point k-mesh for the density of states): 2.0 min on 16 vCPUs (Intel Xeon)."]}}